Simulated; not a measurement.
{"formula": "SrLa2RhO6", "space_group": "P2_1/c", "property": "electric field gradients and quadrupole couplings", "method": {"name": "r²SCAN", "program": "dft", "known_error": "In our tests on 74 crystals, none a known magnet or with a U, 83 quadrupole couplings lay typically 10% from the measured ones, but small ones can be far off, and in four salts with nearly degenerate d orbitals Fe's Mössbauer splittings were mostly 1.6 to 3 times too large."}, "notes": ["The gradients are for atoms at rest. Vzz is the tensor's principal value of largest size. A coupling is the size of eQVzz/h, for the isotope's tabulated quadrupole moment Q (Stone, IAEA, INDC(NDS)-0833, 2021). A site's number counts its element's sites in the structure's order.", "The gradients are those of the magnetic state, whose order, uneven filling of the orbitals or slight distortion can give a site a gradient or an asymmetry that the structure's symmetry forbids. Where it makes a site's atoms differ, the largest is given. An NQR line leaves out the hyperfine field of that order, which would split it.", "The remaining notes are on the crystal's structure and ground state.", "r²SCAN can choose the wrong magnetic order, or give one to a crystal that really has none."], "caution": "Some of these results are doubtful; see the notes after them.", "values": {"sites": {"La": {"Vzz_1e21_V_per_m2": -15.0, "asymmetry": 0.67, "Vzz_axis": "towards a neighbouring O", "isotope": "139La", "quadrupole_coupling_size_MHz": 74.9, "highest_NQR_line_MHz": 15.3}, "Sr": {"Vzz_1e21_V_per_m2": 3.53, "asymmetry": 0.79, "isotope": "87Sr", "quadrupole_coupling_size_MHz": 26.0, "highest_NQR_line_MHz": 4.11}, "Rh": {"Vzz_1e21_V_per_m2": -17.5, "asymmetry": 0.26}, "O1": {"Vzz_1e21_V_per_m2": -6.66, "asymmetry": 0.96, "isotope": "17O", "quadrupole_coupling_size_MHz": 4.12, "highest_NQR_line_MHz": 1.1}, "O2": {"Vzz_1e21_V_per_m2": 8.16, "asymmetry": 0.49, "isotope": "17O", "quadrupole_coupling_size_MHz": 5.05, "highest_NQR_line_MHz": 1.45}, "O3": {"Vzz_1e21_V_per_m2": 7.53, "asymmetry": 0.54, "isotope": "17O", "quadrupole_coupling_size_MHz": 4.66, "highest_NQR_line_MHz": 1.33}}}, "structure": {"cell": {"a": 5.721, "b": 6.115, "c": 10.143, "beta": 125.21}, "sites": [["La", "4e", 0.2246, 0.0587, 0.7463], ["Sr", "2a", 0, 0, 0], ["Rh", "2d", 0.5, 0, 0.5], ["O", "4e", 0.1647, 0.1755, 0.4465], ["O", "4e", 0.2498, 0.721, 0.4193], ["O", "4e", 0.4077, 0.0632, 0.2809]], "relaxed_in": "r²SCAN", "starting_structure": "a guess, made by putting other elements into a known structure and scaling its cell"}, "ground_state": {"method": "r²SCAN", "program": "dft", "energy_above_hull_meV_per_atom": 68, "magnetic_order": "ferromagnetic"}, "notes_on_the_results": {"notes": ["Where the asymmetry is near 1, Vzz's sign and axis say little.", "The remaining notes are on the crystal's structure and ground state.", "The crystal's relaxation moved far from the starting structure.", "Without a U, the gap in r²SCAN of a compound with moments on an open d shell can be several times too narrow.", "The ground state leaves out spin–orbit coupling, which is strong on Rh, and can change or remove the moments, and with them the order and any gap."]}, "run_times": {"this_property": ["r²SCAN single point with electric field gradients (20 atoms, 144 k-points, spin-polarised): 41 s on 16 vCPUs (AMD EPYC)."]}}